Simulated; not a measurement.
{"formula": "Na2Ta2(P2O7)3", "space_group": "P6_3/m", "property": "electronic permittivity and Born charges", "method": {"name": "HSE06 perturbation theory, with the ions held, on the structure from r²SCAN", "program": "dft", "known_error": "In our tests of HSE06 on 19 crystals without moments, the electronic permittivity was typically 2% from the measured one, and at worst 35% too low."}, "notes": ["The indices and the reflectance, at normal incidence, hold well below the gap and above the vibrations, and the polarisability is by Clausius and Mossotti's relation. A single permittivity is a mean over directions, and the single index and the reflectance follow from the mean electronic permittivity. The principal indices are listed lowest first, and the birefringence is their spread.", "Tensors have x along a and y in the plane of a and b, and a Born tensor is that of the atom at its site's listed position, with a row for each direction of the field. An element's sites are numbered in the structure's order.", "The structure's stability wasn't tested in HSE06.", "The values leave out spin–orbit coupling.", "The remaining notes are on the crystal's structure and ground state.", "In a wide-gap oxide of Ti, V, Nb, Ta, Mo or W, the gap in r²SCAN is typically 0 to 15% below the measured edge of absorption, by our tests."], "structure": {"cell": {"a": 9.087, "c": 12.668}, "sites": [["Na", "2a", 0, 0, 0.25], ["Na", "2b", 0, 0, 0], ["Ta", "4f", "1/3", "2/3", 0.0247], ["P", "12i", 0.0211, 0.3593, 0.6346], ["O", "6h", 0.442, 0.3805, 0.25], ["O", "12i", 0.0423, 0.2098, 0.6266], ["O", "12i", 0.1428, 0.5111, 0.5657], ["O", "12i", 0.1623, 0.6785, 0.1122]], "relaxed_in": "r²SCAN", "starting_structure": "a calculated one from the Materials Project"}, "values": {"electronic_permittivity": 2.58, "refractive_index": 1.61, "principal_refractive_indices": [1.588, 1.613, 1.613], "birefringence": 0.025, "reflectance_below_the_gap": 0.054, "electronic_polarisability_Å3_per_formula_unit": 37.2, "electronic_permittivity_tensor": [[2.6, 0, 0], [0, 2.6, 0], [0, 0, 2.52]], "born_charges_e": [{"site": "Na1", "mean": 1.22, "tensor": [[1.25, -0.08, 0], [0.08, 1.25, 0], [0, 0, 1.16]]}, {"site": "Na2", "mean": 1.2, "tensor": [[1.28, -0.08, 0], [0.08, 1.28, 0], [0, 0, 1.03]]}, {"site": "Ta", "mean": 6.67, "tensor": [[7.0, -0.56, 0], [0.56, 7.0, 0], [0, 0, 6.0]]}, {"site": "P", "mean": 4.12, "tensor": [[4.37, 0.94, -0.29], [0.42, 3.53, -0.64], [0.55, 0, 4.46]]}, {"site": "O1", "mean": -1.92, "tensor": [[-1.08, -0.03, 0], [0.1, -0.95, 0], [0, 0, -3.73]]}, {"site": "O2", "mean": -1.42, "tensor": [[-1.4, 0.28, 0.08], [0.32, -1.62, 0.04], [-0.06, 0, -1.23]]}, {"site": "O3", "mean": -2.18, "tensor": [[-1.9, -1.36, 1.08], [-1.09, -2.6, 1.43], [0.71, 1.29, -2.04]]}, {"site": "O4", "mean": -2.19, "tensor": [[-3.88, -0.23, 1.23], [-0.51, -0.99, 0.09], [1.41, 0.04, -1.7]]}]}, "ground_state": {"method": "r²SCAN", "program": "dft", "energy_above_hull_meV_per_atom": 0, "magnetic_order": "none"}, "run_times": {"this_property": ["HSE06 single point (62 atoms, 2×2×2 k-mesh): 2.9 min on 16 vCPUs (Intel Xeon).", "HSE06 DFPT permittivity and Born charges with their ground state (62 atoms, 2×2×2 k-mesh, further k-points of its own for the field's response): 4.6 min on 32 vCPUs (Intel Xeon).", "Together these used 3.2 vCPU-hours."]}}